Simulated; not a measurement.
{"formula": "Cu3PS4", "space_group": "Pmn2_1", "property": "an insulator's band gap by Slater's half-occupation idea, a semilocal stand-in for GW", "method": {"name": "the DFT-1/2 method, starting from the crystal as relaxed in r²SCAN", "program": "VASP 6.6.1; Quantum ESPRESSO 7.5 for the free atoms' tabulated potentials", "run_in": "PBEsol-1/2", "in_general": "Ferreira, Marques and Teles's method (2008) adds to PBEsol the change in an atom's potential on losing half an electron, cut off to give the widest gap. It is self-consistent, without spin–orbit coupling. Quantum ESPRESSO's atomic code gives that change in the potential, and VASP the levels. Our own scripts trim the change, add it to the PAW data, choose the shells and radii, and find the band edges.", "caveats": ["The compounds of copper(I) that we compared with measurement have much Cu d at the top too. On average the gaps of three halides and an oxide came out 0.9 eV too narrow, and those of six chalcopyrites with S, Se or Te 0.3 eV.", "Its base functional and its rule for d shells were kept here partly because the alternatives overshot measured gaps further, and this crystal may have been among those compared."]}, "notes": ["In plain PBEsol, the valence top's projection on the atoms' orbitals is 60% Cu d and 35% S p. Half an electron was taken from each of Cu 3d and S 3p."], "structure": {"cell": {"a": 7.22, "b": 6.291, "c": 6.038}, "sites": [["Cu", "2a", 0, 0.1514, 0], ["Cu", "4b", 0.2471, 0.3248, 0.4924], ["P", "2a", 0, 0.8256, 0.5027], ["S", "2a", 0, 0.1355, 0.6231], ["S", "2a", 0, 0.8213, 0.158], ["S", "4b", 0.2372, 0.668, 0.6183]], "relaxed_in": "r²SCAN", "starting_structure": "a measured one from the Crystallography Open Database"}, "values": {"band_gap_in_PBEsol-1/2_in_eV": 1.75, "excess_of_the_least_direct_gap_over_the_band_gap_in_PBEsol-1/2_in_eV": 0.06}, "notes_on_the_results": {"notes": ["Band gap in PBEsol-1/2, by VASP, on the structure that r²SCAN gave: 1.75 eV, indirect, from the zone-boundary point k = (0, 0.5, 0) to Γ. The least direct gap is 1.81 eV, at Γ. Here k is in the reciprocal axes of the conventional cell.", "The radii were scanned on a coarser k-mesh, where plain PBEsol gives a gap of 1.08 eV. Each shell was scanned with the other kept shells corrected. With Cu 3d's potential cut off at 1.19, 1.39 and 1.63 Å, the gap is 1.72, 1.75 and 1.72 eV, against 1.06 without it, so 1.39 Å was taken. With S 3p's potential cut off at 1.49, 1.74 and 2.04 Å, the gap is 1.68, 1.75 and 1.68 eV, against 1.49 without it, so 1.74 Å was taken.", "With the correction, the projection is 58% Cu d and 38% S p at the valence top, and 31% S p, 29% P s and 23% S s at the conduction bottom. The compounds of copper(I) that we compared with measurement have much Cu d at the top too. On average the gaps of three halides and an oxide came out 0.9 eV too narrow, and those of six chalcopyrites with S, Se or Te 0.3 eV.", "Band gap in r²SCAN itself, by our DFT code in the ground state: 1.39 eV, indirect, from the zone-boundary point k = (0, 0.5, 0) to a point near k = (0, 0, 0.4)."]}, "run_times": {"this_calculation": ["VASP, PBEsol-1/2 ground state and band-edge search, with the coarser runs that choose the correction (16 atoms, 36 k-points): 8.8 min on 16 vCPUs (AMD EPYC)."]}}